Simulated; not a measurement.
{"formula": "InAlN2", "space_group": "Pna2_1", "property": "point defect", "of": {"defect": "N on In's site"}, "method": {"name": "HSE06 supercell at one k-point, with the atoms held where r²SCAN left them after a search in PBEsol, and corrected for its size", "program": "VASP 6.6.1, with our DFT code for the band gap and the permittivities, and pydefect 0.10.1 for the correction", "known_error": "This sort of defect wasn't checked systematically, but donors' levels deeper than 0.1 eV were 0.3 eV from measured ones on average, and anion vacancies' 0.5 eV."}, "notes": ["Charges from +2 to −4 were calculated, in a supercell of 64 atoms whose images lie 10.3 Å apart. There, at one mean-value k-point, away from Γ, VASP relaxed 26 defect structures with PBEsol, and then, with r²SCAN, the best at each charge that the defect held. A relaxation stops, often at its first step in the second functional, once it is predicted to gain under 4 meV more in the first or 8 meV in the second, and that gain is counted. One that runs out of steps may have up to 50 meV left. The size correction (after Kumagai and Oba) uses a static permittivity of 9.7 to 11.2 by axis.", "Only the nearest neighbours are listed, so longer bonds may be left out.", "The remaining notes are on the crystal's structure and ground state.", "The gap in r²SCAN is typically 20 to 30% too narrow, by our tests."], "caution": "Some of these results are doubtful; see the notes after them.", "values": {"host_band_gap_eV": 2.78, "stable_charges": null, "transition_levels": [{"charges": "+2/0", "above_valence_band_eV": 1.18, "below_conduction_band_eV": 1.59}, {"charges": "0/-1", "above_valence_band_eV": 2.53, "below_conduction_band_eV": 0.25}]}, "structure": {"cell": {"a": 5.714, "b": 6.646, "c": 5.359}, "sites": [["In", "4a", 0.0908, 0.1235, 0], ["Al", "4a", 0.0761, 0.6256, 0.0028], ["N", "4a", 0.0596, 0.6032, 0.3545], ["N", "4a", 0.1042, 0.147, 0.4061]], "relaxed_in": "r²SCAN", "starting_structure": "a calculated one from the Materials Project"}, "ground_state": {"method": "r²SCAN", "program": "our DFT code", "energy_above_hull_meV_per_atom": 14, "magnetic_order": "none"}, "notes_on_the_results": {"notes": ["VASP then ran HSE06 on five of the defect's structures and on the perfect cell, with the atoms held. Those are the states that were stable in r²SCAN or might become so, and the hybrid hasn't tested any other charge. The valence-band top is the perfect cell's highest level, moved by r²SCAN's step from its k-point to the true top, and the gap of 2.8 eV is HSE06's by our DFT code.", "The study in r²SCAN has these doubts. A separate search, for the crystal's doping limits, found this defect lower, with a formation energy at the valence-band top of 3.66 eV at a charge of +3. So which charges are stable isn't settled, nor is any level or energy that this undercuts. The hybrid ran only on its structures, so a level beside a charge of +3 isn't settled here either.", "As the Fermi level rises through the gap, the defect's charge seems to go from +2 to 0, then −1. (+2/0) lies 1.18 eV above the valence-band top and 1.59 eV below the conduction-band bottom. It takes more than one electron at once (negative U), and there the charge +1 lies 0.15 eV higher. (0/−1) lies 2.53 eV above the valence-band top and 0.25 eV below the conduction-band bottom.", "Counting from the valence-band top, the study from r²SCAN's energies, in the same gap, has (+2/0) at 1.20 eV; (0/−1) at 2.48 eV.", "At a charge of +2, it has 3 N at 1.36 to 1.40 Å, where In had 4 N at 2.15 to 2.18 Å (of which 1 N is now 3.05 Å away), and lies 0.8 Å off the site, and 2 N atoms have moved 0.6 to 0.8 Å towards the defect's site. At a charge of 0, it has 2 N at 1.35 Å, where In had 4 N at 2.15 to 2.18 Å (of which 2 N are now 3.02 to 3.22 Å away), and lies 1.0 Å off the site. At a charge of −1, with one unpaired electron and 69% of the atoms' spin on one N, it has 2 N at 1.46 Å, where In had 4 N at 2.15 to 2.18 Å (of which 2 N are now 2.96 to 3.26 Å away), and lies 1.0 Å off the site.", "At a charge of −2, HSE06 leaves a force of 1.2 eV/Å, net of any in the perfect cell, on an atom of a localised state that misses being stable by 0.16 eV, so that state might gain up to some tenths of an eV by relaxing.", "HSE06 often makes so wide a gap too narrow, by a few tenths of an eV or, in the widest, by over 2 eV, so levels may lie further from one edge or both than is given, and one just inside the true gap may be missed."]}, "run_times": {"this_property": ["Our DFT code, r²SCAN single point (16 atoms, 48 k-points): 12 s on 4 vCPUs (Intel Xeon 6975P-C).", "Our DFT code, HSE06 single point with band energies (16 atoms, 54 k-points, bands at 2 k-points): 54 s on 16 vCPUs (AMD EPYC).", "Our DFT code, r²SCAN single point with band energies (16 atoms, 108 k-points, bands at 4 k-points): 10 s on 4 vCPUs (AMD EPYC 9R45).", "Our DFT code, r²SCAN DFPT Γ-point phonons, permittivity and Born charges with their ground state (16 atoms, 72 k-points, further k-points of its own for the field's response): 5 s on one H100 GPU.", "pydefect, finite-size charge corrections, 31 runs: 2 to 3 s each on 4 vCPUs, summing to 74 s.", "Its runs, timed or not, include those on the perfect crystal, and the semilocal search for the defect's structures."]}}